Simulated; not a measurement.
{"formula": "In2V2O7", "space_group": "Cm", "property": "effective masses", "method": {"name": "r²SCAN+U without spin–orbit coupling or phonons, as the bare bands' conductivity masses, averaged over each edge's carriers at 300 K", "program": "The DFT code and BoltzTraP2 26.3.1", "known_error": "We have no test on magnets, whose masses depend strongly on the functional and the U."}, "notes": ["A carrier's mass is the harmonic mean over directions.", "The distance to the next band is the least at one k-point, among the states within 0.1 eV of the edge.", "A density-of-states mass is that of one band with both spins which would hold as many carriers.", "Spin–orbit coupling on its heavy atoms can change the masses markedly.", "The moments are held in their order, which a real crystal may have lost at 300 K. Another order, even of nearly the same energy, can halve or double a heavy mass.", "These masses can depend strongly on the U, and with the same U two codes differed by a quarter in one of our tests. Real carriers in such a crystal may hop as small polarons, which are left out.", "Coordinates of k are in the reciprocal axes of the conventional cell.", "The remaining notes are on the crystal's structure and ground state.", "The crystal's structure is within 0.1 Å of space group C2/m.", "r²SCAN+U can choose the wrong magnetic order, or give one to a crystal that really has none.", "A U can give moments to a compound with one d electron that really has none, as it does the metal SrVO₃, and VO₂, whose ions really pair.", "With a U, an order of the d orbitals can distort a crystal far more than it really does."], "caution": "Some of these results are doubtful; see the notes after them.", "values": {"electron_mass_mₑ": 1.8, "electron_masses_by_direction_mₑ": {"at 34° from c": 0.92, "along b": 2.4, "at 34° from the normal to the bc plane": 6.2}, "electron_density_of_states_mass_mₑ": 1.4, "effective_density_of_conduction_states_at_300_K_per_cm3": 4.1e+19, "conduction_bottom_at": "Γ", "distance_to_the_next_conduction_band_of_its_spin_eV": 0.14, "distance_to_the_conduction_bottom_of_the_other_spin_eV": 0.9, "hole_mass_mₑ": 2.1, "hole_masses_by_direction_mₑ": {"at 22° from a": 1.3, "along b": 2.1, "at 22° from the normal to the ab plane": 6.5}, "hole_density_of_states_mass_mₑ": 1.5, "effective_density_of_valence_states_at_300_K_per_cm3": 4.6e+19, "valence_top_at": "zone-boundary point k = (0, 1, 0.5)", "distance_to_the_next_valence_band_of_its_spin_eV": 0.07, "distance_to_the_valence_top_of_the_other_spin_eV": 2.43}, "structure": {"cell": {"a": 6.355, "b": 9.127, "c": 5.142, "beta": 100.13}, "sites": [["In", "4b", 0, 0.187, 0], ["V", "2a", 0.2478, 0, 0.6016], ["V", "2a", 0.7478, 0, 0.397], ["O", "2a", 0.0725, 0, 0.2741], ["O", "2a", 0.5008, 0, 0.5006], ["O", "2a", 0.9277, 0, 0.7229], ["O", "4b", 0.2301, 0.3325, 0.2127], ["O", "4b", 0.2712, 0.1662, 0.7982]], "relaxed_in": "r²SCAN+U (U = 1 eV on V)", "starting_structure": "a calculated one from the Alexandria database"}, "ground_state": {"method": "r²SCAN+U", "program": "dft", "energy_above_hull_meV_per_atom": 26, "magnetic_order": "ferromagnetic", "kind_of_order_is_decided_in_this_method": false}, "notes_on_the_results": {"notes": ["HSE06 puts the conduction bottom at zone-boundary point k = (0.5, 0.5, 0), so the electrons' masses may differ from these.", "HSE06 puts the valence top near k = (0.08, 0.02, 0.44), so the holes' masses may differ from these.", "The gap of these bands, 0.56 eV, is well under HSE06's, 2.30, but HSE06 can overstate the gaps of such compounds, so either may be the nearer.", "The real crystal may be a metal, without these band edges.", "The remaining notes are on the crystal's structure and ground state.", "The crystal's relaxation began in space group C2/m with 11 atoms in the primitive cell, and didn't keep that symmetry.", "The magnetic order is undecided, since the lowest states are too close to rank with confidence.", "The gap depends on the order: in r²SCAN+U and on the same k-points, another state, with opposed spins and no net moment, has a gap that is 0.28 eV wider."]}, "run_times": {"this_property": ["r²SCAN+U single point with band energies, 5 runs (11 atoms, 288 k-points, spin-polarised): from 34 s (bands at 258 k-points) to 53 s (bands at 320 k-points) on 16 vCPUs (AMD EPYC), summing to 3.4 min.", "BoltzTraP2, band interpolation and Boltzmann transport (11 atoms, 4 bands, 631 irreducible k-points): 9 s on 4 vCPUs (AMD EPYC).", "Together these used 56 vCPU-minutes."]}}